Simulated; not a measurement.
{"title": "the dangling bond of (*Si)₂(*SiF)Si• taking F from CHF₃, on Si(100)-(2×1), with one F on each dimer atom", "sort": "a dangling bond's halogenation", "process": "chemical etching, by neutral molecules or atoms in a vacuum, with no ions, light or solvent", "equation": "(*Si)₂(*SiF)Si• + CHF₃(g) → (*Si)₂(*SiF)SiF + CHF₂(g)", "notation": "A star marks an atom that is bound to the rest of the solid, a dot a dangling bond, and (g) one molecule or atom in the gas.", "surface": "Si(100)-(2×1), with one F on each dimer atom. On the reacting Si atom, F was taken off, which leaves a dangling bond.", "molecules": ["CHF₃, trifluoromethane"], "series": [{"series": "A dangling bond takes a halogen from a molecule (the surface: Si(100)-(2×1), with one F on each dimer atom; the site: 1; the atom's end groups: none; the atom's bonds to the solid: 3)", "what_changes": "the etchant", "here": "CHF₃"}, {"series": "A dangling bond takes a halogen from a molecule (the etchant: CHF₃; the atom's end groups: none; the atom's bonds to the solid: 3)", "what_changes": "the surface and its site", "here": "Si(100)-(2×1), with one F on each dimer atom; site 1; (*Si)₂(*SiF)Si"}], "method": {"slab": "The slab was cut from the bulk crystal, with 7 atomic layers and an H-capped back. The lowest 2 layers and their H are held. For this record DFT relaxed all but the 32 held atoms of the slab's 79 (Si₅₆H₁₆F₇), in a periodic cell of 10.87 by 10.87 Å at 90° (1.18 nm²) that is 27.5 Å high.", "dft": "Plane-wave PAW DFT, with a cutoff of 570 eV (around which the plane waves fade out), a 2×2 mesh of k-points shifted from Γ by 0.5 and 0.5 of a step, Gaussian smearing of 0.01 eV and a dipole correction. Each gas is one molecule in a box, at the same cutoff. Structures were converged on r²SCAN+rVV10's own forces, to 0.03 eV/Å unless a doubt says otherwise, by our optimiser, in which a learned potential only chooses the next point. Each energy is then a single point with a search for lower electronic states, magnetic ones included. The values in HSE06-D3(BJ), rev-vdW-DF2 and RPBE are such single points on r²SCAN+rVV10's structures, and not those methods' own minima or saddles. RPBE has no dispersion term, so can put a state that dispersion binds, as it does a large adsorbed molecule, far too high.", "search": "Paths were searched with the potential PET-MAD (PET-MAD-S 1.6, learned from r²SCAN without spin), with D3(BJ) added. From 1 choice of reacting atoms it relaxed 112 poses with the bonds half made, tried to climb from 16 of them to saddles, and drove the bonds from 10 other starts, and found 26 paths, repeats included. 5 of the lowest paths were then tried in DFT. The record gives one that runs downhill from the gas if there is one, and otherwise the lowest, preferring those without side reactions. Each saddle has a negative curvature in DFT, and was followed down on both sides. A lower path, or another reaction altogether, may exist. Any barrier between the gas and the path's start wasn't searched for in DFT. Beside those counts, a second search from 40 new starts, with another learned potential, offered DFT two further paths. The path that is given came from it. The lowest product was also sought by a second search, from new starts.", "clusters": "A value “on a cluster” is the slab's in HSE06-D3(BJ), plus the named method's less HSE06-D3(BJ)'s on CH10F3Si4, which is cut from each structure around the reacting atoms, with H on its 9 cut bonds. A gas is its own cluster. Those runs are the DFT code's, all-electron and scalar-relativistic, with the functionals in x2c-TZVPPall with added diffuse functions, and with no counterpoise correction. CCSD(T) is on restricted Hartree–Fock orbitals, with a frozen core and frozen natural orbitals, in x2c-TZVPPall, and MP2 adds the step to x2c-QZVPPall with diffuse functions, without extrapolating. Whatever the cluster leaves out, such as most of a molecule's binding by dispersion, stays the hybrid's. As a test of the cut, the change from r²SCAN+rVV10 to HSE06-D3(BJ) in the reaction energy differs by 0.07 eV between cluster and slab, or 25% of that value.", "zero_point_terms": "They are harmonic, from the vibrations of 9 atoms at and around the reacting bonds, with all the others held.", "warnings": "The optimiser's points go through the program's interface for dynamics, which can warn of a trajectory's energy whenever the search jumps to an unrelated structure. A real change of electronic state at a given structure shows against its single point, and is then listed as a doubt."}, "known_errors": ["For five abstractions of H from silanes and germane by H or Br atoms in the gas, whose measured activation energies are 0.03 to 0.22 eV, r²SCAN+rVV10 and HSE06-D3(BJ) gave no barrier, and CCSD(T) on r²SCAN+rVV10's paths was 67% too low, so all missed our mark.", "In a random 44 steps with a whole barrier, a harder search from another seed moved that by a mean 0.04 eV (3%), and lowered no highest saddle by over 0.05 eV, but in two it found only a barrier 0.3 or 0.5 eV (5 or 48%) higher. Of eight with a partial or stray path, it lowered one by 1.05 eV (75% of those barriers' mean). Of 11 with no barrier, it gave a saddle in one. ", "Energies are electronic ones, extrapolated to no smearing, with no zero-point, thermal or entropy terms and no spin–orbit coupling. They hold for this slab and coverage, and the slab's size wasn't varied for this case."], "doubts": ["Semilocal DFT spreads an unpaired electron too widely, which usually lowers a radical's barriers, and can remove them.", "Some of these results are doubtful; see the notes after them."], "reacting_bonds": {"mechanism_searched": "The reacting Si atom takes F from the molecule, whose rest leaves as a radical. Its taking H instead wasn't searched, and may be easier.", "site_and_mechanism": "directly", "bonds_to_form": ["Si49–F82"], "bonds_to_break": ["F82–C80"]}, "outcome": "One saddle was found on the path.", "values": [{"quantity": "barrier", "definition": "The energy of the saddle less that of the path's start.", "eV": {"r²SCAN+rVV10": 0.96, "CCSD(T) on a cluster": null, "HSE06-D3(BJ)": 1.16, "rev-vdW-DF2": 0.77, "RPBE": 0.94, "ωB97M-V on a cluster": null}, "agreement": "The slab's 3 methods with dispersion span 0.39 eV, or 41% of r²SCAN+rVV10's value.", "zero_point_term_to_add_eV": {"r²SCAN+rVV10": -0.05}}, {"quantity": "saddle's energy from the gas", "definition": "The energy of the saddle less that of the reactants apart. It's negative where the saddle lies below the gas's level.", "eV": {"r²SCAN+rVV10": 0.63, "CCSD(T) on a cluster": null, "HSE06-D3(BJ)": 0.93, "rev-vdW-DF2": 0.53, "RPBE": 1.12, "ωB97M-V on a cluster": null}, "agreement": "The slab's 3 methods with dispersion agree on the sign, and span 0.40 eV, or 63% of r²SCAN+rVV10's value. RPBE, without dispersion, has the same sign as r²SCAN+rVV10.", "zero_point_term_to_add_eV": {"r²SCAN+rVV10": -0.03}}, {"quantity": "reverse barrier", "definition": "The energy of the saddle less that of the path's end.", "eV": {"r²SCAN+rVV10": 1.25, "CCSD(T) on a cluster": null, "HSE06-D3(BJ)": 1.29, "rev-vdW-DF2": 0.96, "RPBE": 1.13, "ωB97M-V on a cluster": null}, "agreement": "The slab's 3 methods with dispersion span 0.33 eV, or 26% of r²SCAN+rVV10's value.", "zero_point_term_to_add_eV": {"r²SCAN+rVV10": 0.03}}, {"quantity": "largest rise", "definition": "Each method's own largest rise from one state to a later one, between the reactants and the products, among the states that it calculated. In r²SCAN+rVV10 it's from the path's start to the saddle.", "eV": {"r²SCAN+rVV10": 0.96, "CCSD(T) on a cluster": null, "HSE06-D3(BJ)": 1.16, "rev-vdW-DF2": 0.77, "RPBE": 1.12, "ωB97M-V on a cluster": null}, "agreement": "The slab's 3 methods with dispersion span 0.39 eV, or 41% of r²SCAN+rVV10's value.", "zero_point_term_to_add_eV": {"r²SCAN+rVV10": -0.05}}, {"quantity": "adsorption energy", "definition": "The energy of the path's start less that of the reactants apart. It's negative where the gas binds, before it reacts. Only places near the reacting sites were searched.", "eV": {"r²SCAN+rVV10": -0.33, "CCSD(T) on a cluster": -0.22, "HSE06-D3(BJ)": -0.23, "rev-vdW-DF2": -0.25, "RPBE": 0.18, "ωB97M-V on a cluster": -0.23}, "agreement": "The slab's 3 methods with dispersion agree on the sign, and span 0.10 eV, or 30% of r²SCAN+rVV10's value. RPBE, without dispersion, has the opposite sign to r²SCAN+rVV10.", "zero_point_term_to_add_eV": {"r²SCAN+rVV10": 0.02}}, {"quantity": "reaction energy", "definition": "The energy of the products apart less that of the reactants apart. It's negative where the step releases energy. The surface after was relaxed from this path's end, and may not be in its lowest form.", "eV": {"r²SCAN+rVV10": -0.28, "CCSD(T) on a cluster": -0.21, "HSE06-D3(BJ)": -0.12, "rev-vdW-DF2": -0.19, "RPBE": -0.19, "ωB97M-V on a cluster": -0.22}, "agreement": "The slab's 3 methods with dispersion agree on the sign, and span 0.16 eV, or 57% of r²SCAN+rVV10's value. RPBE, without dispersion, has the same sign as r²SCAN+rVV10.", "zero_point_term_to_add_eV": {"r²SCAN+rVV10": -0.09}}, {"quantity": "reaction energy before anything leaves", "definition": "The energy of the path's end less that of the reactants apart.", "eV": {"r²SCAN+rVV10": -0.62, "CCSD(T) on a cluster": -0.45, "HSE06-D3(BJ)": -0.35, "rev-vdW-DF2": -0.43, "RPBE": -0.01, "ωB97M-V on a cluster": -0.47}, "agreement": "The slab's 3 methods with dispersion agree on the sign, and span 0.27 eV, or 44% of r²SCAN+rVV10's value.", "zero_point_term_to_add_eV": {"r²SCAN+rVV10": -0.06}}, {"quantity": "desorption energy of what leaves", "definition": "The energy of the products apart less that of the path's end. It includes the surface's relaxation afterwards, and no barrier to it was searched for.", "eV": {"r²SCAN+rVV10": 0.34, "CCSD(T) on a cluster": 0.24, "HSE06-D3(BJ)": 0.23, "rev-vdW-DF2": 0.24, "RPBE": -0.19, "ωB97M-V on a cluster": 0.25}, "agreement": "The slab's 3 methods with dispersion agree on the sign, and span 0.11 eV, or 32% of r²SCAN+rVV10's value. RPBE, without dispersion, has the opposite sign to r²SCAN+rVV10.", "zero_point_term_to_add_eV": {"r²SCAN+rVV10": -0.03}}], "notes": ["A separate search over sites and conformers found no product of this equation alone that lies more than 0.05 eV below this path's.", "CCSD(T) on a cluster gave no energy for the saddle. A closed shell or a doublet on the cluster can't stand for the slab's spin.", "ωB97M-V on a cluster gave no energy for the saddle. A closed shell or a doublet on the cluster can't stand for the slab's spin."], "states": {"about": "All of these are r²SCAN+rVV10's, unless a key names another method. An atom's number is its place in the cell, and a bonded neighbour is any atom within about 1.3 times the sum of the covalent radii, which at a saddle can be a mere contact. Energies count from the surface before the step, with any arriving gas far away. An imaginary wavenumber is from DFT's curvature along a direction that the optimiser's model gave, so its size is a lower limit. Stiff vibrations are the harmonic ones above 1300 cm⁻¹, of the atoms around the reacting bonds alone. Bader's charges are left out where their basins were doubtful, and on a slab with covalent bonds between like atoms, where their signs can mislead. Löwdin's are on another scale, and are too positive by the electrons that their orbitals miss, as their mean shows. Atoms' moments are Hirshfeld's. A slab's gap and edges are those of the whole thin slab at its k-points, surface states and underside included, so they aren't the material's own. Those points omit Γ, so they can overstate even the slab's gap, and serve only to compare states. Where a molecule has no bound empty level, its LUMO is a state of its box. The dipole is the whole cell's, and is positive where its positive end is on top.", "in_order": [{"state": "the surface before the step", "is": "a minimum", "bonded_neighbours_Å": {"Si49": "Si41 2.34, Si48 2.34, Si52 2.40"}, "loewdin_charges_e": {"Si49": 0.04, "mean of all atoms": 0.04}, "moments_muB": {"cell": 1.0, "Si49": 0.6}, "gap_eV": {"r²SCAN+rVV10": 1.1, "HSE06-D3(BJ)": 1.44}, "band_edges_from_the_vacuum_eV": {"r²SCAN+rVV10": {"highest_filled": -6.46, "lowest_empty": -5.36}, "HSE06-D3(BJ)": {"highest_filled": -6.73, "lowest_empty": -5.3}}, "dipole_e_Å": -0.89}, {"state": "the arriving gas", "is": "a molecule of CHF₃", "lengths_Å": {"F82–C80": 1.34}, "stiff_vibrations_per_cm": [1378, 1383, 3103], "bonded_neighbours_Å": {"C80": "H81 1.09, F83 1.34, F82 1.34, F84 1.34", "F82": "C80 1.34"}, "loewdin_charges_e": {"C80": 0.82, "F82": -0.25, "mean of all atoms": 0.06}, "homo_lumo_gap_eV": {"r²SCAN+rVV10": 9.86, "HSE06-D3(BJ)": 10.66}}, {"state": "the path's start", "is": "a minimum", "energy_eV": -0.33, "lengths_Å": {"Si49–F82": 3.55, "F82–C80": 1.34}, "stiff_vibrations_per_cm": [1366, 1392, 3132], "bonded_neighbours_Å": {"Si49": "Si41 2.34, Si48 2.34, Si52 2.39", "C80": "H81 1.09, F84 1.33, F82 1.34, F83 1.36", "F82": "C80 1.34"}, "loewdin_charges_e": {"Si49": 0.04, "C80": 0.8, "F82": -0.24, "mean of all atoms": 0.04}, "moments_muB": {"cell": 1.0, "Si49": 0.58}, "gap_eV": {"r²SCAN+rVV10": 1.08, "HSE06-D3(BJ)": 1.42}, "dipole_e_Å": -0.73}, {"state": "the saddle", "is": "a saddle", "energy_eV": 0.63, "lengths_Å": {"Si49–F82": 1.81, "F82–C80": 1.75}, "angles_deg": {"C80–F82–Si49": 133}, "imaginary_wavenumber_per_cm": 628, "stiff_vibrations_per_cm": [1425, 3200], "bonded_neighbours_Å": {"Si49": "F82 1.81, Si48 2.31, Si41 2.32, Si52 2.38", "C80": "H81 1.08, F84 1.28, F83 1.28, F82 1.75", "F82": "C80 1.75, Si49 1.81"}, "loewdin_charges_e": {"Si49": 0.41, "C80": 0.75, "F82": -0.36, "mean of all atoms": 0.05}, "gap_eV": {"r²SCAN+rVV10": 0.0, "HSE06-D3(BJ)": 0.0}, "dipole_e_Å": -0.19}, {"state": "the path's end", "is": "a minimum", "energy_eV": -0.62, "lengths_Å": {"Si49–F82": 1.6, "F82–C80": 3.0}, "stiff_vibrations_per_cm": [1324, 3134], "bonded_neighbours_Å": {"Si49": "F82 1.60, Si48 2.35, Si41 2.36, Si52 2.42", "C80": "H81 1.09, F84 1.32, F83 1.35", "F82": "Si49 1.60"}, "loewdin_charges_e": {"Si49": 0.69, "C80": 0.44, "F82": -0.46, "mean of all atoms": 0.04}, "moments_muB": {"cell": 1.0, "C80": 0.68, "F84": 0.13, "F83": 0.11}, "gap_eV": {"r²SCAN+rVV10": 1.04, "HSE06-D3(BJ)": 1.88}, "dipole_e_Å": -0.84}, {"state": "the surface after the step", "is": "a minimum", "lengths_Å": {"Si49–F82": 1.6}, "bonded_neighbours_Å": {"Si49": "F82 1.60, Si48 2.35, Si41 2.35, Si52 2.42", "F82": "Si49 1.60"}, "loewdin_charges_e": {"Si49": 0.69, "F82": -0.46, "mean of all atoms": 0.04}, "gap_eV": {"r²SCAN+rVV10": 1.42, "HSE06-D3(BJ)": 1.88}, "band_edges_from_the_vacuum_eV": {"r²SCAN+rVV10": {"highest_filled": -6.74, "lowest_empty": -5.32}, "HSE06-D3(BJ)": {"highest_filled": -7.12, "lowest_empty": -5.24}}, "dipole_e_Å": -1.01}, {"state": "the leaving gas", "is": "a molecule of CHF₂", "stiff_vibrations_per_cm": [1325, 3103], "bonded_neighbours_Å": {"C80": "H81 1.09, F84 1.33, F83 1.33"}, "loewdin_charges_e": {"C80": 0.45, "mean of all atoms": 0.06}, "moments_muB": {"molecule": 1.0, "C80": 0.69, "F83": 0.12, "F84": 0.12}, "homo_lumo_gap_eV": {"r²SCAN+rVV10": 3.59, "HSE06-D3(BJ)": 4.52}}]}, "structures": {"about": "Positions in Å of the reacting groups and the atoms that hold them, with the vacuum along +z. The minima and saddles are r²SCAN+rVV10's. The slab is periodic in its plane, so two bonded atoms may be printed a cell apart.", "the path's start": "Si41 4.13 6.74 13.73; Si48 1.41 4.02 13.73; Si49 3.24 4.91 14.88; Si52 4.93 3.22 14.92; C80 2.70 7.85 17.62; H81 3.72 7.78 17.98; F82 2.07 6.67 17.73; F83 2.70 8.18 16.30; F84 2.01 8.77 18.27", "the saddle": "Si41 4.16 6.76 13.66; Si48 1.39 4.01 13.69; Si49 3.26 4.90 14.72; Si52 4.94 3.22 14.87; C80 3.00 6.83 17.34; H81 4.06 6.76 17.54; F82 2.77 5.38 16.39; F83 2.62 7.76 16.55; F84 2.18 6.59 18.29", "the path's end": "Si41 4.13 6.74 13.75; Si48 1.42 4.02 13.73; Si49 3.23 4.92 14.94; Si52 4.94 3.21 14.92; C80 2.93 8.04 17.57; H81 3.32 8.96 17.99; F82 2.84 5.25 16.46; F83 2.70 8.12 16.24; F84 1.88 7.53 18.19"}, "notes_on_the_results": {"doubts": ["In the saddle the total moment doesn't fit the number of electrons, since levels are partly filled over the k-points. That is no true spin state of one reacting site."]}, "run_times": ["r²SCAN+rVV10 relaxation, with the learned potential PET-MAD choosing the steps, 9 runs (79 to 84 atoms): 61 to 521 s each on 16 vCPUs (AMD EPYC, Intel Xeon).", "r²SCAN+rVV10 single point, with a search for lower electronic states, 12 runs (79 to 84 atoms): 92 to 565 s each on 16 vCPUs (AMD EPYC, Intel Xeon).", "search for the step's paths with the learned potential PET-MAD and D3(BJ) (84 atoms): 768 s on 16 vCPUs (Intel Xeon).", "starts for a second search with the learned potential PET-MAD and D3(BJ) (84 atoms): 174 s on 8 vCPUs (Intel Xeon).", "searches for saddles and their ends with a learned potential, and not DFT (84 atoms): 35 s on one shared H100.", "single points on a second search's paths with the learned potential PET-MAD and D3(BJ) (84 atoms): 78 s on 4 vCPUs (Intel Xeon).", "r²SCAN+rVV10 relaxation of a molecule in the DFT code, with the learned potential PET-MAD choosing the steps, 3 runs (4 to 5 atoms): 20 to 193 s each on 8 vCPUs (AMD EPYC, Intel Xeon).", "r²SCAN+rVV10 single point of a molecule in the DFT code, with a search for lower electronic states, 3 runs (4 to 5 atoms): 22 to 93 s each on 8 vCPUs (AMD EPYC, Intel Xeon).", "r²SCAN+rVV10 search for saddles and their ends in the DFT code, with the learned potential PET-MAD choosing the steps (84 atoms): 3,771 s on 16 vCPUs (AMD EPYC).", "search for the lowest product with the learned potential PET-MAD and D3(BJ) (84 atoms): 102 s on 16 vCPUs (Intel Xeon).", "first guesses at the step's saddles with the learned potential PET-MAD and D3(BJ) (84 atoms): 220 s on 16 vCPUs (Intel Xeon).", "relaxations with a learned potential, and not DFT (80 atoms): 9 s on one shared H100.", "checks of the proposed structures with the learned potential PET-MAD and D3(BJ) (84 atoms): 50 s on 8 vCPUs (AMD EPYC).", "rev-vdW-DF2 single point of a molecule in the DFT code, with a search for lower electronic states, 2 runs (4 to 5 atoms): 11 to 95 s each on 8 vCPUs (AMD EPYC, Intel Xeon).", "RPBE single point of a molecule in the DFT code, with a search for lower electronic states, 2 runs (4 to 5 atoms): 7 to 66 s each on 8 vCPUs (AMD EPYC, Intel Xeon).", "HSE06-D3(BJ) single point of a molecule in the DFT code, with a search for lower electronic states, 2 runs (4 to 5 atoms): 18 to 79 s each on 8 vCPUs (AMD EPYC, Intel Xeon).", "rev-vdW-DF2 single point, with a search for lower electronic states (79 atoms): 54 s on 16 vCPUs (AMD EPYC).", "RPBE single point, with a search for lower electronic states (79 atoms): 59 s on 16 vCPUs (AMD EPYC).", "HSE06-D3(BJ) single point, with a search for lower electronic states (79 atoms): 21 s on one H200.", "rev-vdW-DF2 single points on 4 structures in the DFT code, with a search for lower electronic states (84 atoms): 595 s on 16 vCPUs (AMD EPYC 9755).", "RPBE single points on 4 structures in the DFT code, with a search for lower electronic states (84 atoms): 436 s on 16 vCPUs (Intel Xeon).", "HSE06-D3(BJ) single points on 4 structures in the DFT code, with a search for lower electronic states (84 atoms): 1,462 s on 16 vCPUs (AMD EPYC).", "r²SCAN+rVV10 force constants by finite differences in the DFT code, 5 runs (79 to 84 atoms): 220 to 3,874 s each on 16 vCPUs (AMD EPYC, Intel Xeon).", "r²SCAN+rVV10 force constants by finite differences in the DFT code, 2 runs (4 to 5 atoms): 59 to 566 s each on 8 vCPUs (AMD EPYC, Intel Xeon).", "single points of a molecule or a capped cluster in HSE06-D3(BJ), ωB97M-V, r²SCAN+rVV10, in a triple-zeta basis, in the DFT code, 6 runs (4 to 18 atoms): 10 to 42 s each on 8 vCPUs (AMD EPYC, AMD EPYC 9755, Intel Xeon).", "CCSD(T) of a molecule or a capped cluster in a triple-zeta basis, with MP2 in a quadruple-zeta one, in the DFT code, 4 runs (4 to 14 atoms): 25 to 185 s each on 8 vCPUs (AMD EPYC, AMD EPYC 9755, Intel Xeon).", "CCSD(T) of a molecule or a capped cluster in a triple-zeta basis, with MP2 in a quadruple-zeta one, in the DFT code, 2 runs (18 atoms): 142 to 241 s each on 16 vCPUs (Intel Xeon)."]}